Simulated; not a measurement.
{"series": "The Si adatom on VSi2 (C40)", "what_changes": "the face", "about": "These values are gathered from the members' own records, and the series may have further members that aren't given here. A pair of members is compared in the methods that have both. The methods disagree on it if two put it in opposite orders, each by more than any stated margin, and it's otherwise too close to tell if one is within that margin. Signs are counted likewise. A percentage is null where the mean size is within the margin. Agreement between methods doesn't show that they're right.", "quantities": [{"quantity": "its migration barrier in the easiest direction, in eV", "methods_and_checks": ["Plane-wave DFT, on the structures of each member's meta-GGA, which began from a learned potential's search. PBEsol and RPBE are single points. A migration barrier is the highest saddle of the lowest route found on which the defect advances without end, over the lowest form that has the same atoms, which needn't lie on that route. The faces are bare and relaxed, and are ideal cuts unless a note says otherwise. A plane's energy here is the mean of an ideal cut's two sides, so a single face of another plane can be lower. This method missed its lab check. The main method differed from 11 measured barriers of a metal's own adatom, on faces of Al, Cu, Ir, Rh and W, by 22% on average (9 too high), and gave no value for 1 more. Our limit for passing is 20%. Vacancies, formation energies and compounds' faces are unchecked."], "members": [{"member": "(0001)"}, {"member": "(10-10)"}, {"member": "(10-11)"}, {"member": "(10-12)"}, {"member": "(11-20)"}]}]}